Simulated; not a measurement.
{"material": "amorphous SiO₂/largely crystalline HfO₂ with an oxide layer of 50% Na and 50% Zr", "family": "dipole layers between amorphous silica and largely crystalline hafnia", "design": {"dopant": "Zr", "codopant": "Na", "share": 50}, "added_cations_1e14_per_cm2": {"Na": 3.63, "Zr": 3.63}, "method": "Learned potentials made this structure. NEP89 quenched the two films, and PET-MAD relaxed them, and then, with every mass set to 25 u, melted the middle of the stack at 5000 K, held it at 3200 K for 4.5 ps, cooled it to 1400 K in 9 ps and then to 100 K, and relaxed it. r²SCAN at 500 eV (PAW, Γ point, dipole correction) then relaxed it for up to 12 steps, towards 0.12 eV/Å. Atoms tagged 0 stayed where the potentials put them, and those tagged 2 moved as one body. The undoped stacks' and crystalline oxides' values were calculated beforehand in the DFT code, with the same PAW files. A threshold shift is the vacuum step of a blank, which is the same stack with a layer of HfO₂, less this stack's.", "check_against_measurements": "This method missed its check: for six elements, differences between mean shifts were 0.32 V off, where 0.25 was allowed and predicting no change gives 0.44. That supports a large change's direction, and not its size. The other quantities are unchecked. No measured shift was compared for Na. No measured shift was compared for Zr.", "limits": "There is no silicon channel, gate metal or fixed charge, and the layer was put at the interface by hand. The potentials have no explicit long-range electrostatics. PET-MAD's energies favour large dipoles more than r²SCAN's do, so it probably exaggerates differences between layers. The slab's free faces can set its gap. The melt's height is fixed by an assumed volume for each oxide, which the added thickness mostly repeats.", "note": "This is one small glass. Its step scatters from glass to glass by 0.6 to 1.2 V, depending on the layer, so only the mean of many is a prediction. A state's shares are as the DFT code divides it among the atoms, and another division would give other shares.", "zero_of_the_shifts": "The blank only adds HfO₂ to HfO₂, which should shift nothing, yet its vacuum step lies 0.26 ± 0.05 V from that of the stack with no layer, for an unknown cause. So the zero of these shifts is unsure by about that much, and those from the blank were mostly more negative than the measured ones.", "threshold_shift_of_all_cells_V": {"mean": -0.966, "standard_error": 0.083, "cells": 127, "mean_from_the_stack_with_no_layer": -0.701}, "r2SCAN": {"vacuum_step_hafnia_less_silica_eV": -2.243, "slab_gap_eV": 3.037, "highest_filled_state_shares": {"O": 0.94, "Si": 0.04, "Hf": 0.0, "Na": 0.02, "Zr": 0.01}, "lowest_empty_state_shares": {"O": 0.46, "Si": 0.0, "Hf": 0.54, "Na": 0.0, "Zr": 0.0}, "threshold_shift_V": 0.874, "largest_force_left_eV_per_angstrom": 0.407, "dopants": {"Na": {"effective_coordination_number": 4.42, "oxygen_bond_angstrom": 2.44, "share_of_its_oxygens_on_Si": 0.71, "share_of_its_oxygens_on_Hf": 0.41}, "Zr": {"effective_coordination_number": 4.87, "oxygen_bond_angstrom": 2.055, "share_of_its_oxygens_on_Si": 0.47, "share_of_its_oxygens_on_Hf": 0.63}}, "Si_O_Si_bridges": 42, "oxygens_on_one_Si": 13, "O_O_bonds": 0}, "structure_from_the_learned_potentials": {"cell_angstrom": [10.5, 10.5, 29.0], "elements": "O O Si O O O O Si Si O O Si O O O Si O O Si Si Si O O Si O O O Si O O Si Si O O O O O Si Si O O O Si Si O O Si O O Si O O O O O O O O O Si O Si Si O O O O Si Si O O Si Hf O O O Hf Hf O O O Hf O Hf O Hf Hf O O Hf Hf O O O O Hf O O O O Hf Hf O Hf Hf O O O O O O O O O Hf Hf Hf Hf O O O O O Hf O O Hf O O O O Hf O O O Hf Hf O O O Hf O O O O Na Zr Na O O O Na Na O Zr Zr O O O O O Zr", "tags": "100010111010110001101101111100110011101101010001000101011110010100001000112212121111212222222122211212122112112211121222122111111112122211221221111111111111111111", "positions_angstrom": [[9.496, 1.145, 11.356], [0.514, 7.755, 8.178], [7.578, 5.099, 6.217], [5.448, 2.96, 7.571], [0.207, 9.553, 10.641], [6.96, 9.418, 6.0], [6.348, 6.735, 12.504], [2.51, 3.802, 16.055], [2.935, 0.328, 9.79], [1.35, 4.02, 5.633], [0.919, 9.281, 13.261], [0.034, 3.964, 6.617], [1.389, 1.266, 9.86], [7.808, 7.285, 14.638], [3.249, 5.728, 5.863], [6.077, 6.374, 8.471], [7.47, 6.648, 5.643], [10.125, 6.054, 10.144], [10.444, 0.6, 10.115], [3.808, 7.034, 6.627], [4.952, 3.014, 11.195], [5.972, 1.94, 10.532], [5.039, 7.69, 5.798], [3.672, 1.959, 13.852], [1.563, 5.369, 11.845], [7.221, 10.218, 10.815], [2.406, 0.99, 14.088], [5.584, 5.82, 11.427], [6.71, 7.757, 7.904], [0.316, 5.029, 7.808], [6.05, 0.394, 9.882], [1.41, 9.264, 11.71], [4.504, 6.445, 8.001], [2.979, 3.756, 7.704], [3.92, 2.428, 12.291], [2.612, 10.326, 11.402], [9.776, 4.185, 12.156], [4.164, 3.02, 8.528], [10.412, 5.538, 11.716], [5.009, 1.24, 14.39], [4.05, 3.232, 5.38], [2.108, 6.148, 9.402], [5.555, 2.891, 5.965], [8.228, 0.258, 11.979], [9.461, 0.794, 8.811], [3.743, 1.508, 8.936], [9.966, 0.881, 7.281], [4.641, 10.145, 10.13], [0.534, 10.145, 6.969], [2.902, 4.169, 6.113], [2.411, 9.718, 8.708], [6.273, 6.166, 10.028], [6.595, 4.036, 5.453], [5.805, 4.252, 11.839], [0.008, 2.388, 7.005], [8.139, 7.824, 17.797], [5.218, 6.293, 14.748], [4.037, 6.231, 11.362], [2.149, 7.865, 11.418], [0.559, 6.25, 8.819], [9.084, 4.483, 6.051], [6.677, 6.288, 14.054], [1.488, 8.949, 7.623], [4.274, 3.798, 9.942], [8.576, 0.774, 6.471], [6.12, 1.372, 5.79], [6.996, 5.216, 7.752], [7.029, 0.372, 6.726], [2.477, 6.353, 10.963], [2.605, 8.134, 6.737], [6.599, 0.377, 8.35], [6.583, 7.89, 6.279], [1.704, 9.891, 15.159], [3.314, 9.334, 19.838], [6.522, 5.591, 23.612], [1.603, 0.343, 21.806], [7.032, 2.178, 18.216], [2.714, 9.09, 22.088], [5.598, 2.909, 19.286], [9.38, 3.841, 21.607], [8.298, 2.092, 19.969], [5.495, 9.979, 20.035], [8.679, 9.563, 12.941], [3.878, 3.832, 19.354], [4.079, 2.093, 23.576], [3.711, 7.203, 19.371], [0.127, 0.34, 23.193], [4.133, 0.344, 21.612], [9.328, 2.092, 23.567], [2.717, 2.093, 22.097], [7.964, 5.59, 22.084], [9.326, 5.596, 23.563], [6.523, 9.086, 23.612], [2.841, 2.041, 19.909], [1.27, 2.091, 23.62], [5.378, 0.337, 23.197], [4.13, 3.84, 21.613], [6.455, 2.472, 16.37], [0.202, 5.323, 18.524], [6.849, 3.838, 21.805], [6.873, 6.446, 18.528], [5.377, 7.338, 23.19], [0.478, 8.044, 15.663], [5.378, 3.839, 23.198], [7.965, 2.09, 22.09], [2.334, 5.444, 15.932], [2.778, 5.526, 20.024], [1.6, 3.841, 21.806], [8.061, 5.366, 19.83], [5.487, 7.977, 17.01], [9.377, 7.34, 21.601], [6.85, 0.339, 21.802], [4.96, 5.686, 18.832], [5.619, 8.124, 19.491], [10.145, 1.785, 16.643], [0.125, 3.841, 23.195], [0.76, 6.398, 16.86], [2.714, 5.592, 22.09], [1.269, 5.593, 23.614], [9.381, 0.344, 21.605], [7.655, 9.578, 19.944], [4.128, 7.338, 21.606], [6.522, 2.087, 23.616], [9.334, 0.211, 19.501], [2.326, 0.179, 17.07], [3.308, 8.644, 14.978], [1.961, 0.356, 18.973], [0.244, 1.647, 18.696], [8.825, 2.439, 15.205], [9.906, 5.488, 15.782], [8.397, 0.545, 17.691], [0.125, 7.34, 23.187], [8.796, 3.297, 17.711], [1.596, 7.341, 21.795], [4.08, 9.088, 23.562], [7.964, 9.089, 22.082], [7.009, 9.302, 17.269], [2.623, 7.308, 17.696], [6.848, 7.34, 21.795], [1.271, 9.087, 23.612], [9.532, 4.073, 19.428], [9.329, 9.091, 23.558], [4.078, 5.593, 23.568], [5.791, 0.321, 18.296], [7.472, 1.403, 12.847], [4.283, 1.431, 16.665], [7.007, 1.298, 14.782], [7.894, 3.364, 11.828], [1.082, 3.042, 16.085], [9.993, 6.808, 12.682], [7.146, 9.99, 15.467], [4.453, 8.892, 12.079], [0.298, 2.439, 13.048], [3.3, 3.504, 17.451], [8.284, 4.394, 15.774], [9.555, 8.113, 14.011], [10.419, 0.204, 15.589], [3.396, 3.28, 14.794], [7.274, 4.774, 14.108], [0.461, 9.638, 19.378], [7.052, 5.241, 17.061], [3.98, 7.175, 15.985]]}, "structure_after_r2SCAN": {"cell_angstrom": [10.5, 10.5, 29.0], "elements": "O O Si O O O O Si Si O O Si O O O Si O O Si Si Si O O Si O O O Si O O Si Si O O O O O Si Si O O O Si Si O O Si O O Si O O O O O O O O O Si O Si Si O O O O Si Si O O Si Hf O O O Hf Hf O O O Hf O Hf O Hf Hf O O Hf Hf O O O O Hf O O O O Hf Hf O Hf Hf O O O O O O O O O Hf Hf Hf Hf O O O O O Hf O O Hf O O O O Hf O O O Hf Hf O O O Hf O O O O Na Zr Na O O O Na Na O Zr Zr O O O O O Zr", "tags": "100010111010110001101101111100110011101101010001000101011110010100001000112212121111212222222122211212122112112211121222122111111112122211221221111111111111111111", "positions_angstrom": [[9.538, 1.159, 11.352], [0.514, 7.755, 8.178], [7.578, 5.099, 6.217], [5.448, 2.96, 7.571], [0.241, 9.544, 10.65], [6.96, 9.418, 6.0], [6.246, 6.833, 12.455], [2.535, 4.587, 15.936], [2.936, 0.332, 9.782], [1.35, 4.02, 5.633], [0.922, 9.5, 13.285], [0.034, 3.964, 6.617], [1.391, 1.257, 9.832], [7.814, 7.237, 14.565], [3.249, 5.728, 5.863], [6.077, 6.374, 8.471], [7.47, 6.648, 5.643], [10.06, 6.109, 10.103], [10.46, 0.582, 10.111], [3.808, 7.034, 6.627], [4.988, 3.127, 11.124], [5.944, 1.967, 10.514], [5.039, 7.69, 5.798], [3.553, 2.606, 13.743], [1.418, 5.406, 11.872], [7.214, 10.317, 10.907], [2.35, 1.577, 14.0], [5.553, 5.836, 11.403], [6.71, 7.757, 7.904], [0.316, 5.029, 7.808], [6.057, 0.406, 9.89], [1.438, 9.316, 11.746], [4.504, 6.445, 8.001], [2.979, 3.756, 7.704], [3.784, 2.791, 12.133], [2.64, 10.357, 11.398], [9.465, 4.425, 12.139], [4.164, 3.02, 8.528], [10.283, 5.683, 11.698], [4.974, 2.109, 14.311], [4.05, 3.232, 5.38], [2.077, 6.177, 9.47], [5.555, 2.891, 5.965], [8.231, 0.382, 12.066], [9.461, 0.794, 8.811], [3.743, 1.508, 8.936], [9.966, 0.881, 7.281], [4.657, 10.144, 10.12], [0.534, 10.145, 6.969], [2.902, 4.169, 6.113], [2.411, 9.718, 8.708], [6.253, 6.224, 10.03], [6.595, 4.036, 5.453], [5.939, 4.286, 11.778], [0.008, 2.388, 7.005], [8.177, 8.789, 17.572], [5.109, 6.835, 14.726], [3.973, 6.105, 11.418], [2.176, 7.883, 11.553], [0.559, 6.25, 8.819], [9.084, 4.483, 6.051], [6.491, 6.464, 14.014], [1.488, 8.949, 7.623], [4.381, 3.904, 9.846], [8.576, 0.774, 6.471], [6.12, 1.372, 5.79], [6.996, 5.216, 7.752], [7.029, 0.372, 6.726], [2.422, 6.36, 11.041], [2.605, 8.134, 6.737], [6.599, 0.377, 8.35], [6.583, 7.89, 6.279], [1.652, 10.536, 15.107], [3.391, 10.224, 19.76], [6.605, 6.506, 23.521], [1.686, 1.258, 21.715], [7.07, 3.068, 18.131], [2.797, 10.005, 21.997], [5.685, 3.854, 19.244], [9.462, 4.756, 21.516], [8.407, 3.008, 19.886], [5.582, 10.827, 19.955], [8.639, 9.695, 13.076], [3.943, 4.703, 19.194], [4.162, 3.008, 23.485], [3.774, 8.089, 19.293], [0.21, 1.255, 23.102], [4.216, 1.259, 21.521], [9.411, 3.008, 23.476], [2.8, 3.008, 22.006], [8.046, 6.505, 21.993], [9.409, 6.511, 23.472], [6.606, 10.001, 23.521], [2.911, 2.947, 19.803], [1.353, 3.006, 23.529], [5.461, 1.252, 23.106], [4.213, 4.755, 21.522], [6.377, 3.255, 16.387], [0.219, 6.174, 18.427], [6.932, 4.753, 21.714], [6.928, 7.424, 18.341], [5.46, 8.253, 23.099], [0.46, 8.861, 15.743], [5.46, 4.754, 23.107], [8.048, 3.005, 21.999], [2.42, 6.239, 15.882], [2.88, 6.399, 19.933], [1.683, 4.756, 21.716], [8.078, 6.325, 19.723], [5.604, 8.874, 16.848], [9.46, 8.255, 21.51], [6.933, 1.254, 21.712], [4.964, 6.627, 18.545], [5.676, 8.98, 19.388], [10.146, 2.617, 16.534], [0.208, 4.756, 23.104], [0.895, 7.216, 16.849], [2.796, 6.508, 21.999], [1.352, 6.508, 23.523], [9.464, 1.26, 21.514], [7.732, 10.45, 19.885], [4.211, 8.253, 21.515], [6.605, 3.002, 23.525], [9.412, 1.086, 19.423], [2.357, 0.9, 16.989], [3.336, 9.347, 14.925], [2.016, 1.224, 18.869], [0.315, 2.46, 18.573], [8.86, 3.349, 15.148], [10.086, 6.474, 15.523], [8.471, 1.424, 17.624], [0.208, 8.255, 23.096], [8.821, 4.205, 17.598], [1.679, 8.256, 21.704], [4.163, 10.004, 23.471], [8.046, 10.004, 21.991], [7.072, 10.309, 17.042], [2.67, 8.175, 17.619], [6.93, 8.255, 21.704], [1.354, 10.002, 23.521], [9.486, 4.98, 19.343], [9.412, 10.006, 23.467], [4.161, 6.508, 23.477], [5.853, 1.178, 18.238], [7.608, 1.698, 12.784], [4.327, 2.174, 16.555], [6.957, 2.466, 14.555], [8.108, 3.261, 10.961], [1.068, 3.929, 16.084], [10.012, 7.024, 12.613], [7.156, 11.148, 15.328], [4.468, 9.0, 12.128], [-0.072, 2.669, 13.207], [3.398, 4.27, 17.294], [8.411, 5.35, 15.661], [9.657, 8.247, 14.048], [10.493, 1.116, 15.404], [3.232, 3.997, 14.584], [6.925, 4.914, 14.275], [0.539, 10.507, 19.35], [7.179, 6.103, 16.995], [4.069, 7.945, 15.965]]}, "run_times": ["melt and quench of 2 cells with the learned potential PET-MAD, 64 runs (162 atoms): 2,088 to 6,656 s each on 4 vCPUs (AMD EPYC, Intel Xeon).", "r²SCAN relaxation, 127 runs (162 atoms): 109 to 982 s each on 16 vCPUs (AMD EPYC, Intel Xeon).", "HSE06 single point, 4 runs (162 atoms): 477 to 1,001 s each on 16 vCPUs (AMD EPYC, Intel Xeon)."]}